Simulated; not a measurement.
{"formula": "FeCo2", "space_group": "I4/mmm", "property": "plasma frequency and Fermi velocity", "method": {"name": "r²SCAN", "program": "The DFT code and BoltzTraP2 26.3.1", "known_error": "In our tests on 28 metals, its plasma frequencies missed the measured ones by 13% in the median and were mostly too high, most of all in the magnets Fe and FeSn, at 1.7 and 2.6 times the measured."}, "notes": ["BoltzTraP2 interpolated the bands from 525 irreducible k-points. The sums over the Fermi surface are at 300 K, without spin–orbit coupling. The plasma frequency is Drude's, unscreened. All electrons are taken to have one mean free path λ, which isn't calculated. Correlations that make electrons heavier are left out.", "These are the figures of the magnetic order that is given, and can change much with that order.", "The remaining notes are on the crystal's structure and ground state.", "r²SCAN puts the magnetic metals Cr, Fe and Co too low in energy beside many of their compounds, so one that has been made can seem unstable, most of all where that element is among its competing phases.", "r²SCAN can give a metal moments that are too large, or that the real one lacks, and can choose the wrong order."], "caution": "The crystal's structure or ground state is in some doubt; see the notes after the results.", "structure": {"cell": {"a": 2.504, "c": 10.635}, "sites": [["Fe", "2a", 0, 0, 0], ["Co", "4e", 0, 0, 0.3277]], "relaxed_in": "r²SCAN", "starting_structure": "a calculated one from the Alexandria database"}, "values": {"plasma_frequency_eV": 7.08, "rms_fermi_velocity_1e5_m_per_s": 5.56, "resistivity_times_mean_free_path_1e-16_ohm_m2": 6.86, "lowest_plasma_frequency_eV": 6.45, "highest_plasma_frequency_eV": 7.38, "resistivity_times_mean_free_path_along_best_axis_1e-16_ohm_m2": 5.8, "resistivity_times_mean_free_path_along_worst_axis_1e-16_ohm_m2": 10.8, "spin_polarisation_of_current_percent": 48}, "ground_state": {"method": "r²SCAN", "program": "dft", "energy_above_hull_meV_per_atom": 147, "magnetic_order": "ferromagnetic"}, "notes_on_the_results": {"notes": ["The plasma frequency is 7.38 eV in the ab plane and 6.45 along c, with a root mean square of 7.08.", "The resistivity times λ is 5.80 × 10⁻¹⁶ Ω m² in the ab plane and 10.8 along c, with a harmonic mean of 6.86.", "The mean plasma frequency is 6.10 eV for the majority spin and 3.59 eV for the minority spin, which add in squares. In these sums the two spins have 0.13 and 0.56 states per eV and atom, with root-mean-square velocities of 11.0 and 3.14 × 10⁵ m/s. With one relaxation time, the current's spin polarisation is 48%, in favour of the majority spin.", "The remaining notes are on the crystal's structure and ground state.", "Another structure of this formula, one from Alexandria in space group P4/mmm, lies 135 meV per atom below the crystal."]}, "run_times": {"this_property": ["r²SCAN single point with band energies, 2 runs (3 atoms, 6,561 k-points, spin-polarised): 15 s (bands at 180 k-points) and 51 s (bands at 320 k-points) on 4 vCPUs.", "r²SCAN single point with band energies (3 atoms, 6,561 k-points, bands at 525 k-points, spin-polarised): 10 s on 16 vCPUs (AMD EPYC).", "BoltzTraP2, band interpolation and Boltzmann transport, 2 runs (3 atoms, 8 bands): 17 s (180 irreducible k-points) and 20 s (525 irreducible k-points) on 4 vCPUs (Intel Xeon).", "Together these used 9.5 vCPU-minutes."]}}